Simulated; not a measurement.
{"formula": "Sc4Sb3", "space_group": "C2/m", "property": "plasma frequency and Fermi velocity", "method": {"name": "r²SCAN", "program": "The DFT code and BoltzTraP2 26.3.1", "known_error": "In our tests on 28 metals, its plasma frequencies missed the measured ones by 13% in the median and were mostly too high, most of all in the magnets Fe and FeSn, at 1.7 and 2.6 times the measured."}, "notes": ["BoltzTraP2 interpolated the bands from 1366 irreducible k-points. The sums over the Fermi surface are at 300 K, without spin–orbit coupling. The plasma frequency is Drude's, unscreened. All electrons are taken to have one mean free path λ, which isn't calculated. Correlations that make electrons heavier are left out.", "These are the figures of the magnetic order that is given, and can change much with that order."], "caution": "The crystal's structure or ground state is in some doubt; see the notes after the results.", "values": {"plasma_frequency_eV": 1.9, "rms_fermi_velocity_1e5_m_per_s": 2.39, "resistivity_times_mean_free_path_1e-16_ohm_m2": 36.0, "lowest_plasma_frequency_eV": 1.5, "highest_plasma_frequency_eV": 2.31, "resistivity_times_mean_free_path_along_best_axis_1e-16_ohm_m2": 26.3, "resistivity_times_mean_free_path_along_worst_axis_1e-16_ohm_m2": 49.0, "spin_polarisation_of_current_percent": 1}, "structure": {"cell": {"a": 15.733, "b": 4.146, "c": 10.959, "beta": 101.72}, "sites": [["Sc", "2a", 0, 0, 0], ["Sc", "2c", 0, 0, 0.5], ["Sc", "4i", 0.2221, 0, 0.1574], ["Sc", "4i", 0.3451, 0, 0.5507], ["Sc", "4i", 0.4362, 0, 0.2741], ["Sb", "4i", 0.0687, 0, 0.2725], ["Sb", "4i", 0.1845, 0, 0.6539], ["Sb", "4i", 0.365, 0, 0.0141]], "relaxed_in": "r²SCAN", "starting_structure": "a calculated one from the Open Quantum Materials Database"}, "ground_state": {"method": "r²SCAN", "program": "dft", "energy_above_hull_meV_per_atom": 11, "magnetic_order": "ferromagnetic", "kind_of_order_is_decided_in_this_method": false}, "notes_on_the_results": {"notes": ["The plasma frequency is 2.31 eV along b, 1.79 at 20° from [10−1] and 1.50 along [101], with a root mean square of 1.90.", "The resistivity times λ is 26.3 × 10⁻¹⁶ Ω m² along b, 40.3 at 11° from [10−1] and 49.0 at 10° from [101], with a harmonic mean of 36.0.", "The mean plasma frequency is 1.35 eV for the majority spin and 1.34 eV for the minority spin, which add in squares. In these sums the two spins have 0.36 and 0.25 states per eV and atom, with root-mean-square velocities of 2.20 and 2.63 × 10⁵ m/s. With one relaxation time, the current's spin polarisation is 1%, in favour of the majority spin.", "The remaining notes are on the crystal's structure and ground state.", "The magnetic order is undecided, since the lowest states are too close to rank with confidence. DFT often gives a metal weak moments that the real one lacks, so this one's may not be real."]}, "run_times": {"this_property": ["r²SCAN single point with band energies, 8 runs (14 atoms, 288 k-points, spin-polarised): from 56 s (bands at 320 k-points) to 3.1 min (bands at 683 k-points) on 16 vCPUs, summing to 16 min.", "BoltzTraP2, band interpolation and Boltzmann transport, 4 runs (14 atoms, 13 bands): from 3 s (69 irreducible k-points) to 11 s (1,366 irreducible k-points) on 4 vCPUs (AMD EPYC), summing to 22 s.", "Together these used 4.3 vCPU-hours."]}}